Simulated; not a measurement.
{"material": "amorphous SiO₂/largely crystalline HfO₂ with an oxide layer of 50% Bi and 50% Sc, at 3.6×10¹⁴ cations/cm²", "family": "thinner and thicker dipole layers between amorphous silica and largely crystalline hafnia", "design": {"dopant": "Sc", "codopant": "Bi", "share": 50, "cations": 4}, "added_cations_1e14_per_cm2": {"Bi": 1.81, "Sc": 1.81}, "method": "Learned potentials made this structure. NEP89 quenched the two films, and PET-MAD relaxed them, and then, with every mass set to 25 u, melted the middle of the stack at 5000 K, held it at 3200 K for 4.5 ps, cooled it to 1400 K in 9 ps and then to 100 K, and relaxed it. r²SCAN at 500 eV (PAW, Γ point, dipole correction) then relaxed it for up to 12 steps, towards 0.12 eV/Å. Atoms tagged 0 stayed where the potentials put them, and those tagged 2 moved as one body. The undoped stacks' and crystalline oxides' values were calculated beforehand in the DFT code, with the same PAW files. A threshold shift is the vacuum step of a blank, which is the same stack with a layer of HfO₂, less this stack's. The blank's layer has as many cations as this one. What HSE06 adds to the blank is taken from a blank with eight. No cell was tested for whether bonds still join the silica to the hafnia.", "check_against_measurements": "At this dose the method failed its check. With La, Al and Y, mean shifts from the blank were 0.165 V off, where predicting no shift gives 0.166, though the three came out in the measured order. From the stack with no layer, which wasn't the check's zero, they were 0.05 V off. The measured values were interpolated or scaled from other doses, and the other elements and quantities are unchecked at this one. No measured shift was compared for Bi. Measured with Sc alone, in other stacks: −0.05 V for a whole film of its oxide, with fixed charge taken out (Adachi et al., ECS Transactions 11(4), 157, 2007).", "limits": "There is no silicon channel, gate metal or fixed charge, and the layer was put at the interface by hand. The potentials have no explicit long-range electrostatics. PET-MAD's energies favour large dipoles more than r²SCAN's do, so it probably exaggerates differences between layers. The slab's free faces can set its gap. The melt's height is fixed by an assumed volume for each oxide, which the added thickness mostly repeats.", "note": "This is one small glass. Its step scatters from glass to glass by 0.6 to 1.2 V, depending on the layer, so only the mean of many is a prediction. A state's shares are as the DFT code divides it among the atoms, and another division would give other shares.", "zero_of_the_shifts": "The blank only adds HfO₂ to HfO₂, which should shift nothing, yet its vacuum step lies 0.21 ± 0.05 V from that of the stack with no layer, for an unknown cause. So the zero of these shifts is unsure by about that much, and those from the blank were mostly more negative than the measured ones.", "threshold_shift_of_all_cells_V": {"mean": -0.332, "standard_error": 0.062, "cells": 126, "mean_from_the_stack_with_no_layer": -0.119}, "r2SCAN": {"vacuum_step_hafnia_less_silica_eV": -1.038, "slab_gap_eV": 3.856, "highest_filled_state_shares": {"O": 0.95, "Si": 0.02, "Hf": 0.02, "Bi": 0.0, "Sc": 0.01}, "lowest_empty_state_shares": {"O": 0.45, "Si": 0.02, "Hf": 0.03, "Bi": 0.49, "Sc": 0.02}, "threshold_shift_V": -0.233, "largest_force_left_eV_per_angstrom": 0.098, "dopants": {"Bi": {"effective_coordination_number": 3.39, "oxygen_bond_angstrom": 2.207, "share_of_its_oxygens_on_Si": 0.5, "share_of_its_oxygens_on_Hf": 0.33}, "Sc": {"effective_coordination_number": 5.41, "oxygen_bond_angstrom": 2.109, "share_of_its_oxygens_on_Si": 0.82, "share_of_its_oxygens_on_Hf": 0.36}}, "Si_O_Si_bridges": 42, "oxygens_on_one_Si": 12, "O_O_bonds": 0}, "structure_from_the_learned_potentials": {"cell_angstrom": [10.5, 10.5, 28.0], "elements": "O O Si Si O O O O O Si O O O Si Si Si O O Si O Si O O Si O Si O Si O O O O O O O Si Si O Si O Si Si Si O O O Si Si O Si O O O O Si O O Si O O O O O O Si O O O O O Si O Hf O O O O Hf Hf Hf O O O O O Hf O Hf O Hf O O O O Hf Hf O O Hf O O O Hf Hf Hf O O O O Hf O O Hf O O Hf Hf O O O O O O O O Hf O Hf O O O O Hf O O O Hf Hf O Hf O O Hf O Bi O O Sc Bi O O O O Sc", "tags": "0101110001010011111010110011101101100000001000010100000110111011010100112212122211112121211122221212111212221122211211221221111211121221222112121111111111", "positions_angstrom": [[4.548, 9.423, 6.348], [9.885, 3.543, 9.354], [1.286, 8.733, 8.957], [0.457, 2.429, 9.84], [4.137, 1.409, 14.318], [3.535, 0.524, 10.514], [8.358, 1.677, 8.518], [8.595, 7.397, 7.812], [8.01, 4.345, 7.624], [4.346, 6.322, 10.342], [7.079, 8.586, 5.859], [10.299, 1.596, 11.074], [4.397, 6.359, 8.735], [4.321, 5.8, 7.239], [3.717, 7.993, 12.671], [2.509, 1.22, 14.207], [8.773, 8.491, 10.193], [7.874, 5.139, 12.37], [9.324, 5.663, 11.76], [0.946, 1.65, 8.5], [9.35, 7.264, 9.268], [2.76, 8.645, 8.27], [5.947, 1.3, 9.768], [5.079, 2.345, 15.285], [8.089, 6.135, 5.632], [7.242, 4.876, 6.279], [4.177, 7.742, 11.086], [4.356, 1.724, 9.825], [4.891, 8.459, 13.688], [6.336, 0.711, 5.376], [2.755, 9.269, 12.516], [3.05, 5.371, 10.558], [6.229, 2.314, 7.416], [2.955, 6.686, 13.181], [2.806, 3.926, 12.776], [0.662, 1.818, 6.89], [0.393, 9.435, 6.283], [3.767, 2.085, 8.35], [6.037, 2.273, 5.818], [2.039, 2.406, 6.314], [8.977, 3.139, 8.087], [6.831, 1.205, 8.416], [2.374, 10.359, 11.434], [0.237, 0.528, 5.984], [6.647, 10.227, 7.795], [4.456, 2.57, 5.677], [3.451, 2.866, 6.933], [8.52, 8.313, 11.822], [1.895, 8.942, 5.841], [3.016, 3.916, 11.193], [9.952, 2.892, 6.805], [6.951, 3.549, 5.307], [3.434, 4.455, 7.215], [9.718, 8.455, 5.689], [8.378, 7.651, 6.224], [4.304, 3.04, 10.746], [1.706, 3.108, 10.609], [3.227, 8.516, 6.696], [8.682, 9.774, 12.493], [10.407, 4.6, 12.225], [1.978, 1.049, 12.579], [3.613, 6.975, 6.368], [5.61, 5.843, 13.676], [5.658, 5.636, 11.022], [6.135, 9.835, 6.298], [9.061, 5.913, 10.133], [0.512, 7.299, 9.134], [7.061, 7.613, 12.091], [0.296, 9.447, 7.896], [5.799, 5.492, 6.673], [6.538, 6.072, 12.329], [1.386, 9.635, 10.334], [1.439, 0.081, 21.164], [5.274, 8.835, 20.684], [9.237, 6.986, 18.772], [0.071, 0.085, 22.636], [1.241, 7.083, 19.029], [9.276, 1.831, 22.264], [1.438, 7.081, 21.162], [9.276, 8.829, 22.266], [1.639, 2.548, 14.597], [9.308, 5.46, 16.726], [3.308, 1.478, 17.795], [1.597, 5.255, 17.067], [5.319, 7.084, 22.643], [8.001, 6.872, 17.021], [8.131, 0.081, 22.692], [5.38, 5.321, 18.533], [2.551, 1.831, 20.88], [10.379, 5.264, 18.455], [6.398, 3.561, 19.026], [0.877, 1.852, 17.053], [0.072, 7.084, 22.637], [8.131, 3.582, 22.691], [4.023, 8.83, 22.268], [6.688, 7.081, 21.169], [6.219, 5.833, 16.799], [0.024, 5.337, 20.679], [2.018, 0.007, 17.155], [7.799, 1.831, 20.88], [3.435, 9.126, 17.647], [8.712, 8.861, 17.106], [5.648, 7.445, 15.2], [1.439, 3.581, 21.163], [5.123, 8.623, 18.583], [8.13, 7.08, 22.693], [5.319, 0.083, 22.641], [7.8, 5.332, 20.88], [1.267, 3.519, 19.006], [5.084, 2.058, 18.561], [7.802, 8.83, 20.88], [5.32, 3.583, 22.643], [4.023, 5.33, 22.269], [3.752, 6.635, 15.795], [9.227, 3.607, 18.636], [4.024, 1.83, 22.269], [7.551, 10.468, 17.31], [7.578, 7.335, 15.127], [0.024, 8.835, 20.68], [5.273, 5.336, 20.685], [6.524, 7.119, 19.026], [0.071, 3.582, 22.635], [2.878, 3.582, 22.691], [6.085, 8.849, 16.819], [2.124, 0.012, 15.173], [10.103, 1.892, 18.607], [4.047, 3.574, 15.697], [6.688, 0.08, 21.169], [6.136, 0.106, 18.895], [8.527, 1.504, 16.525], [8.939, 0.17, 18.786], [2.879, 0.081, 22.691], [2.438, 7.18, 17.31], [0.024, 1.836, 20.678], [2.552, 8.831, 20.876], [1.047, 0.008, 19.009], [9.275, 5.331, 22.265], [6.687, 3.582, 21.169], [5.272, 1.836, 20.685], [2.344, 3.33, 17.223], [0.984, 8.668, 17.013], [2.878, 7.081, 22.69], [10.183, 8.777, 18.592], [2.551, 5.331, 20.878], [8.366, 3.182, 15.26], [3.968, 3.843, 18.379], [9.345, 2.177, 13.568], [3.661, 5.219, 14.215], [8.371, 1.257, 11.967], [5.721, 1.615, 16.656], [6.427, 2.755, 14.466], [9.604, 7.188, 12.317], [3.995, 6.852, 18.588], [0.769, 2.937, 12.81]]}, "structure_after_r2SCAN": {"cell_angstrom": [10.5, 10.5, 28.0], "elements": "O O Si Si O O O O O Si O O O Si Si Si O O Si O Si O O Si O Si O Si O O O O O O O Si Si O Si O Si Si Si O O O Si Si O Si O O O O Si O O Si O O O O O O Si O O O O O Si O Hf O O O O Hf Hf Hf O O O O O Hf O Hf O Hf O O O O Hf Hf O O Hf O O O Hf Hf Hf O O O O Hf O O Hf O O Hf Hf O O O O O O O O Hf O Hf O O O O Hf O O O Hf Hf O Hf O O Hf O Bi O O Sc Bi O O O O Sc", "tags": "0101110001010011111010110011101101100000001000010100000110111011010100112212122211112121211122221212111212221122211211221221111211121221222112121111111111", "positions_angstrom": [[4.548, 9.423, 6.348], [9.877, 3.518, 9.359], [1.286, 8.733, 8.957], [0.393, 2.364, 9.861], [4.277, 0.963, 14.02], [3.589, 0.384, 10.414], [8.358, 1.677, 8.518], [8.595, 7.397, 7.812], [8.01, 4.345, 7.624], [4.419, 6.16, 10.309], [7.079, 8.586, 5.859], [10.226, 1.604, 11.134], [4.397, 6.359, 8.735], [4.321, 5.8, 7.239], [3.762, 7.822, 12.627], [2.644, 0.898, 14.035], [8.794, 8.443, 10.231], [7.965, 4.914, 12.214], [9.407, 5.551, 11.704], [0.946, 1.65, 8.5], [9.36, 7.246, 9.266], [2.76, 8.645, 8.27], [5.962, 1.287, 9.769], [5.302, 1.887, 14.898], [8.089, 6.135, 5.632], [7.242, 4.876, 6.279], [4.309, 7.546, 11.095], [4.363, 1.654, 9.803], [4.954, 8.303, 13.619], [6.336, 0.711, 5.376], [2.822, 9.104, 12.372], [3.11, 5.241, 10.55], [6.229, 2.314, 7.416], [3.022, 6.518, 13.167], [2.712, 3.763, 12.736], [0.662, 1.818, 6.89], [0.393, 9.435, 6.283], [3.767, 2.085, 8.35], [6.037, 2.273, 5.818], [2.039, 2.406, 6.314], [8.977, 3.139, 8.087], [6.831, 1.205, 8.416], [2.433, 10.24, 11.348], [0.237, 0.528, 5.984], [6.647, 10.227, 7.795], [4.456, 2.57, 5.677], [3.451, 2.866, 6.933], [8.508, 8.19, 11.845], [1.895, 8.942, 5.841], [2.974, 3.786, 11.163], [9.952, 2.892, 6.805], [6.951, 3.549, 5.307], [3.434, 4.455, 7.215], [9.718, 8.455, 5.689], [8.378, 7.651, 6.224], [4.28, 2.902, 10.81], [1.695, 2.998, 10.564], [3.227, 8.516, 6.696], [8.536, 9.635, 12.578], [10.505, 4.495, 12.16], [2.012, 0.915, 12.464], [3.613, 6.975, 6.368], [5.64, 5.535, 13.404], [5.778, 5.414, 10.792], [6.135, 9.835, 6.298], [9.121, 5.868, 10.094], [0.512, 7.299, 9.134], [7.078, 7.39, 11.986], [0.296, 9.447, 7.896], [5.799, 5.492, 6.673], [6.628, 5.821, 12.12], [1.342, 9.629, 10.312], [1.526, -0.499, 20.784], [5.361, 8.255, 20.305], [9.36, 6.379, 18.363], [0.157, -0.495, 22.257], [1.342, 6.502, 18.667], [9.363, 1.251, 21.884], [1.525, 6.501, 20.783], [9.363, 8.249, 21.887], [1.938, 2.253, 14.636], [9.539, 4.924, 16.247], [3.458, 0.93, 17.317], [1.778, 4.719, 16.659], [5.406, 6.504, 22.263], [8.186, 6.307, 16.608], [8.218, -0.499, 22.313], [5.483, 4.76, 18.14], [2.638, 1.251, 20.501], [10.544, 4.685, 18.06], [6.497, 3.007, 18.65], [0.971, 1.236, 16.75], [0.158, 6.504, 22.258], [8.217, 3.002, 22.311], [4.11, 8.25, 21.888], [6.774, 6.501, 20.789], [6.492, 5.192, 16.461], [0.11, 4.757, 20.3], [2.125, -0.558, 16.814], [7.886, 1.251, 20.501], [3.548, 8.577, 17.336], [8.852, 8.314, 16.744], [5.786, 7.09, 14.904], [1.525, 3.001, 20.784], [5.229, 8.052, 18.255], [8.217, 6.5, 22.314], [5.406, -0.497, 22.262], [7.886, 4.752, 20.5], [1.346, 2.969, 18.597], [5.183, 1.52, 18.183], [7.888, 8.25, 20.501], [5.406, 3.003, 22.263], [4.11, 4.75, 21.889], [4.027, 6.196, 15.631], [9.32, 3.075, 18.14], [4.11, 1.25, 21.89], [7.699, 9.896, 17.039], [7.707, 6.882, 14.768], [0.111, 8.255, 20.301], [5.36, 4.756, 20.306], [6.622, 6.553, 18.653], [0.157, 3.002, 22.256], [2.965, 3.002, 22.311], [6.228, 8.347, 16.522], [2.211, -0.394, 14.851], [10.159, 1.304, 18.228], [4.4, 3.191, 15.298], [6.775, -0.5, 20.79], [6.233, -0.449, 18.55], [8.733, 0.982, 16.438], [9.038, -0.475, 18.537], [2.966, -0.499, 22.312], [2.564, 6.65, 17.015], [0.11, 1.256, 20.299], [2.639, 8.251, 20.497], [1.145, -0.576, 18.648], [9.362, 4.751, 21.886], [6.774, 3.002, 20.789], [5.359, 1.256, 20.305], [2.438, 2.749, 16.779], [1.106, 8.104, 16.65], [2.964, 6.501, 22.311], [10.293, 8.201, 18.231], [2.638, 4.751, 20.499], [8.327, 2.83, 15.435], [4.076, 3.282, 17.95], [9.489, 2.082, 13.712], [3.761, 4.911, 14.068], [8.274, 1.198, 12.194], [5.944, 1.185, 16.293], [6.681, 2.124, 14.048], [9.609, 7.067, 12.321], [4.099, 6.292, 18.306], [0.761, 2.798, 12.806]]}, "run_times": ["melt and quench of 2 cells with the learned potential PET-MAD, 64 runs (154 atoms): 2,175 to 4,203 s each on 4 vCPUs (AMD EPYC, Intel Xeon).", "r²SCAN relaxation, 128 runs (154 atoms): 75 to 1,168 s each on 16 vCPUs (AMD EPYC, Intel Xeon).", "HSE06 single point, 4 runs (154 atoms): 345 to 671 s each on 16 vCPUs (AMD EPYC, Intel Xeon)."]}